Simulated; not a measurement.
{"subject": "A step of wet etching: the Si–H bond of SiF₃–H, attacked in water by OH⁻ with N(CH₃)₄⁺, with 3 further water molecules", "context": "The molecule can be a dissolved product of etching. The etchant is met in concentrated TMAH. Clusters and etchants are crossed systematically, so this needn't be a workable etch, and one step's rate isn't a film's etch rate.", "cluster_smiles": "F[Si:1](F)(F)[H:2]", "etchant_smiles": "[OH-:3].C[N+](C)(C)C", "numbered_atoms": "1 is the centre, 2 leaves it, and 3 or an atom like it attacks. Protons on N, O, S and halogens are free to move, so the names are of the starting forms.", "total_charge": 0, "method": {"search": "A learned potential (OrbMol-v2), with a correction for the solvent that we fitted to DFT, searched at random for the complexes, intermediates and saddles, with protons passing directly or by way of the other molecules. It kept only paths on which the named etchant breaks the named bond, though a water may bind the centre too, and which leave the cluster's other bonds whole. So an attack by another of the molecules, on another bond or on a capping group may be faster. Most of that search ran on a quicker network that we taught to copy the potential, which then refined the lowest. All structures are closed shells, so no path by way of radicals, or of the solid's own electrons and holes, was searched.", "structures_and_vibrations": "B3LYP-D4 in PySCF, in a C-PCM continuum of water with SMD's radii (but at least 2 Å for metals), then converged the lowest candidates, followed each saddle downhill to both its ends by relaxations in short steps, and gave the vibrations, by differences of its forces. Its basis is def2-SVP on H to F, and def2-TZVP on heavier atoms without the main groups' f functions, with diffuse functions on N, chalcogens and halogens. Every structure, vibration and energy here is from DFT or beyond. ", "energies": "Final energies are single points by PySCF, in the def2-TZVPD basis with density fitting, in SMD's continuum of water at 25 °C, with SMD18's radii for Br and I and at least 2 Å for each metal. Elements past Kr have def2's scalar-relativistic core potentials, and there is no other relativity, no spin–orbit coupling and no counterpoise correction. The second continuum is C-PCM, with 1.2 times the van der Waals radii (1.32 Å for H, and at least 2.4 Å for metals) and no surface tensions. The values in a vacuum are on the same structures. There most ions with two or more negative charges don't bind their last electrons, which only the basis holds in. CCSD(T) is a composite estimate of its basis limit in a vacuum, with ωB97M-V's solvation energy added: Hartree–Fock in quadruple zeta, MP2's correlation extrapolated from triple and quadruple zeta (both by PySCF), and Psi4's DLPNO-CCSD(T) less its local MP2 in triple zeta, with its normal cut-offs, but for a tight one on pairs and looser ones on triples. The bases are jun-cc-pV(n+d)Z for H, B to F and Al to Cl, cc-pwCVnZ for the d block, and aug-cc-pwCVnZ less its highest diffuse shell for the heavier p block, with core potentials from Cu on. The d block's outer cores and the heavier p block's d shells are correlated, and other cores are frozen. On 14 small reactions of ours, the local approximation was 0.014 eV (0.6% of their mean size) from canonical CCSD(T) on average, and at most 0.04 eV (3%), and bound every complex a little too weakly.", "charges_and_bond_orders": "Charges, Wiberg's bond orders (both in intrinsic atomic orbitals) and frontier levels are ωB97M-V's in SMD. Atoms are numbered by their lines in that point's own structure, and angles are in degrees.", "free_energies": "A free energy adds to each method's energy the zero-point and thermal terms of a rigid rotor and harmonic oscillator, with Grimme's free-rotor entropy for soft modes, at 1 mol/L. Each state is the lowest arrangement that was found for it, with no symmetry number or entropy of conformers, so values are for one bond. Changes of conformer and of hydrogen bonds, the moves of protons away from an intermediate's centre or within the reactants' and products' complexes, and a metal's uptake of water are all taken to be fast.", "barriers_and_rates": "The barrier is the largest rise in free energy along the path, from the separate reactants, their complex, or any intermediate that is reached before that rise's top. B3LYP-D4, with estimated thermal terms, judges which minima off the path are so reached. But where such a minimum seemed deep enough to raise the barrier, and its way in lay within about 30 kJ/mol of that top, ωB97M-V at 25 °C settles it for all methods. Every method's barrier is along the path that is lowest by ωB97M-V, which needn't be its own lowest. Rates are Eyring's, with no tunnelling or recrossing. The continuum is that of pure water at 25 °C at every temperature, which is a rough stand-in for a hot or concentrated bath, and its own entropy is counted in the energy. Bringing molecules together costs a gas's entropy here, so a barrier from the separate reactants probably grows too fast with temperature, by roughly 15 kJ/mol in 100 K, and these rates give no reliable activation energy."}, "known_errors": "These calculations missed their check against measurements, in every method. On 31 measured rates of molecules in water, ωB97M-V's barriers are 13 kJ/mol (17%) off on average, which is over a hundredfold in rate. It orders 49 of 53 clearly different pairs of molecules' rates rightly, but its differences are about as far off as the measured ones are large. Against 19 etch rates of Si, Ge and their compounds, each taken as one site's barrier, it's 27 kJ/mol (30%) off, and orders only 16 of 21 clear pairs rightly, so it doesn't predict selectivities. Its 22 activation energies are 30 kJ/mol (51%) too low on average. No molecule tested an oxidation, fluoride's attack on Si, or any bond of Si or Ge but Si–O, and nothing tested HfO₂, ZrO₂, a low-k film or any III–V compound but AlN. For Si–Si and Si–H bonds, ωB97M-V's barriers are 4 kJ/mol (5%) off on average against five etch rates of silicon, in baths with no oxidant. Water's own path also runs in such a bath, so a barrier above water's doesn't mean that this etchant slows the step. In our own tests, three new searches in place of the one, with an earlier and less thorough way of following them up, moved 102 barriers by 4 kJ/mol (6%) on average, 13 of them by over 10, and by at most 26. Converging and vibrating the structures again in a triple-zeta basis on every atom moved 21 smaller cases' barriers by 1.2 kJ/mol (1.4%) on average, and by at most 4. The forces leave out the grid's response. Adding it, on a finer grid, moved 34 structures' free energies by 0.3 kJ/mol on average (0.4% of a typical barrier), and by at most 3.", "separate_reactants": {"about": "The zero of every level is the cluster alone at 1 mol/L, and the etchant together with its waters at 1 mol/L, each in the continuum. That leaves out the coming together of C₄H₁₂N⁺ and OH⁻ from a dilute bath, whose free energy is +6 kJ/mol by ωB97M-V at 1 mol/L, from three waters round each.", "cluster": {"centre": "Si2", "centre's_charge": 1.9, "centre's_neighbours": [{"atoms": "Si2–H5", "group": "H, which leaves", "length_ang": 1.453, "bond_order": 0.87, "charge": -0.18}, {"atoms": "Si2–F1", "group": "F", "length_ang": 1.59, "bond_order": 0.66, "charge": -0.57, "hydrogen_bonds_accepted": 0, "angle_from_the_leaving_atom": 112}, {"atoms": "Si2–F3", "group": "F", "length_ang": 1.59, "bond_order": 0.66, "charge": -0.57, "hydrogen_bonds_accepted": 0, "angle_from_the_leaving_atom": 112}, {"atoms": "Si2–F4", "group": "F", "length_ang": 1.59, "bond_order": 0.66, "charge": -0.57, "hydrogen_bonds_accepted": 0, "angle_from_the_leaving_atom": 112}], "highest_filled_eV": -13.462, "lowest_empty_eV": 1.014}, "etchant_with_its_waters": {"molecules": "C₄H₁₂N⁺ + OH⁻ + 3 H₂O", "highest_filled_eV": -9.823}}, "mechanism": "associative: the centre takes a new group, and the bond breaks afterwards", "lowest_path_found": [{"point": "held point 1", "what": "No lower saddle was found for this part, in which Si2–O6 forms. In its place this is the structure relaxed with Si2–O6 held apart, from which DFT falls to the bonded side when it's let go.", "force_left_on_that_bond_eV_per_ang": 0.1, "free_energy_at_25_C_kJ_per_mol": {"ωB97M-V": 25.3, "PBE0-D3(BJ)": 28.0, "r²SCAN-D4": 23.5, "LC-ωPBE-D3(BJ)": 28.4, "ωB97M-V in C-PCM": 28.2}, "energy_without_thermal_terms_by_ωB97M-V_kJ_per_mol": -21.5, "centre": "Si2", "centre's_charge": 1.87, "centre's_neighbours": [{"atoms": "Si2–H5", "group": "H, which leaves", "length_ang": 1.45, "bond_order": 0.87, "charge": -0.18}, {"atoms": "Si2–F1", "group": "F", "length_ang": 1.595, "bond_order": 0.65, "charge": -0.57, "hydrogen_bonds_accepted": 0, "angle_from_the_leaving_atom": 110}, {"atoms": "Si2–F3", "group": "F", "length_ang": 1.592, "bond_order": 0.66, "charge": -0.57, "hydrogen_bonds_accepted": 0, "angle_from_the_leaving_atom": 113}, {"atoms": "Si2–F4", "group": "F", "length_ang": 1.589, "bond_order": 0.66, "charge": -0.57, "hydrogen_bonds_accepted": 0, "angle_from_the_leaving_atom": 114}, {"atoms": "Si2–O6", "group": "OH", "length_ang": 3.367, "bond_order": 0.04, "charge": -0.93, "hydrogen_bonds_accepted": 3, "angle_from_the_leaving_atom": 64}], "other_imaginary_modes_counted_as_real_per_cm": ["28i"]}, {"point": "intermediate 1", "what": "an adduct", "molecules": "SiH₂OF₃⁻ + C₄H₁₂N⁺ + 3 H₂O", "free_energy_at_25_C_kJ_per_mol": {"ωB97M-V": -83.8, "PBE0-D3(BJ)": -76.2, "r²SCAN-D4": -79.0, "LC-ωPBE-D3(BJ)": -81.3, "ωB97M-V in C-PCM": -96.7}, "energy_without_thermal_terms_by_ωB97M-V_kJ_per_mol": -148.8, "centre": "Si2", "centre's_charge": 1.75, "centre's_neighbours": [{"atoms": "Si2–H5", "group": "H, which leaves", "length_ang": 1.48, "bond_order": 0.82, "charge": -0.26}, {"atoms": "Si2–F1", "group": "F", "length_ang": 1.73, "bond_order": 0.48, "charge": -0.67, "hydrogen_bonds_accepted": 0, "angle_from_the_leaving_atom": 90}, {"atoms": "Si2–F3", "group": "F", "length_ang": 1.654, "bond_order": 0.57, "charge": -0.62, "hydrogen_bonds_accepted": 0, "angle_from_the_leaving_atom": 118}, {"atoms": "Si2–F4", "group": "F", "length_ang": 1.718, "bond_order": 0.48, "charge": -0.67, "hydrogen_bonds_accepted": 0, "angle_from_the_leaving_atom": 90}, {"atoms": "Si2–O6", "group": "OH", "length_ang": 1.667, "bond_order": 0.7, "charge": -0.89, "hydrogen_bonds_accepted": 1, "angle_from_the_leaving_atom": 124}]}, {"point": "saddle 1", "what": "Between the two ends of its descents, Si2–O6 forms.", "unstable_mode_per_cm": "52i", "that_mode_mostly_changes": ["Si2–O6"], "free_energy_at_25_C_kJ_per_mol": {"ωB97M-V": -51.8, "PBE0-D3(BJ)": -42.0, "r²SCAN-D4": -46.5, "LC-ωPBE-D3(BJ)": -47.4, "ωB97M-V in C-PCM": -57.7}, "energy_without_thermal_terms_by_ωB97M-V_kJ_per_mol": -118.0, "note": "By ωB97M-V, with the thermal terms, it lies under a neighbouring minimum, and so is no barrier from that side.", "centre": "Si2", "centre's_charge": 1.75, "centre's_neighbours": [{"atoms": "Si2–H5", "group": "H, which leaves", "length_ang": 1.492, "bond_order": 0.79, "charge": -0.29}, {"atoms": "Si2–F1", "group": "F", "length_ang": 1.65, "bond_order": 0.56, "charge": -0.62, "hydrogen_bonds_accepted": 0, "angle_from_the_leaving_atom": 105}, {"atoms": "Si2–F3", "group": "F", "length_ang": 1.675, "bond_order": 0.54, "charge": -0.63, "hydrogen_bonds_accepted": 0, "angle_from_the_leaving_atom": 155}, {"atoms": "Si2–F4", "group": "F", "length_ang": 1.709, "bond_order": 0.51, "charge": -0.65, "hydrogen_bonds_accepted": 0, "angle_from_the_leaving_atom": 87}, {"atoms": "Si2–O6", "group": "OH₂", "length_ang": 2.976, "bond_order": 0.06, "charge": -0.82, "hydrogen_bonds_accepted": 0, "angle_from_the_leaving_atom": 77}, {"atoms": "Si2–O14", "group": "OH", "length_ang": 1.732, "bond_order": 0.61, "charge": -0.89, "hydrogen_bonds_accepted": 1, "angle_from_the_leaving_atom": 91}]}, {"point": "intermediate 2", "what": "an adduct", "molecules": "SiH₄O₂F₃⁻ + C₄H₁₂N⁺ + 2 H₂O", "free_energy_at_25_C_kJ_per_mol": {"ωB97M-V": -51.1, "PBE0-D3(BJ)": -40.5, "r²SCAN-D4": -46.8, "LC-ωPBE-D3(BJ)": -48.1, "ωB97M-V in C-PCM": -60.2}, "energy_without_thermal_terms_by_ωB97M-V_kJ_per_mol": -124.9, "centre": "Si2", "centre's_charge": 1.72, "centre's_neighbours": [{"atoms": "Si2–H5", "group": "H, which leaves", "length_ang": 1.501, "bond_order": 0.77, "charge": -0.33}, {"atoms": "Si2–F1", "group": "F", "length_ang": 1.725, "bond_order": 0.48, "charge": -0.67, "hydrogen_bonds_accepted": 0, "angle_from_the_leaving_atom": 90}, {"atoms": "Si2–F3", "group": "F", "length_ang": 1.698, "bond_order": 0.51, "charge": -0.65, "hydrogen_bonds_accepted": 0, "angle_from_the_leaving_atom": 172}, {"atoms": "Si2–F4", "group": "F", "length_ang": 1.698, "bond_order": 0.51, "charge": -0.66, "hydrogen_bonds_accepted": 0, "angle_from_the_leaving_atom": 96}, {"atoms": "Si2–O6", "group": "OH", "length_ang": 1.755, "bond_order": 0.56, "charge": -0.9, "hydrogen_bonds_accepted": 1, "angle_from_the_leaving_atom": 93}, {"atoms": "Si2–O14", "group": "OH₂", "length_ang": 2.068, "bond_order": 0.3, "charge": -0.71, "hydrogen_bonds_accepted": 0, "angle_from_the_leaving_atom": 86}]}, {"point": "saddle 2", "what": "Between the two ends of its descents, Si2–H5 breaks, H28 moves from O12 to O13, H30 moves from O13 to H5 and H32 moves from O14 to O12.", "unstable_mode_per_cm": "566i", "that_mode_mostly_changes": ["H5–H30", "O13–H30"], "free_energy_at_25_C_kJ_per_mol": {"ωB97M-V": 17.2, "PBE0-D3(BJ)": 17.7, "r²SCAN-D4": 2.1, "LC-ωPBE-D3(BJ)": 17.5, "ωB97M-V in C-PCM": 13.5}, "energy_without_thermal_terms_by_ωB97M-V_kJ_per_mol": -47.0, "centre": "Si2", "centre's_charge": 1.82, "centre's_neighbours": [{"atoms": "Si2–H5", "group": "H, which leaves", "length_ang": 1.631, "bond_order": 0.44, "charge": -0.32}, {"atoms": "Si2–F1", "group": "F", "length_ang": 1.712, "bond_order": 0.5, "charge": -0.66, "hydrogen_bonds_accepted": 0, "angle_from_the_leaving_atom": 174}, {"atoms": "Si2–F3", "group": "F", "length_ang": 1.729, "bond_order": 0.48, "charge": -0.66, "hydrogen_bonds_accepted": 0, "angle_from_the_leaving_atom": 85}, {"atoms": "Si2–F4", "group": "F", "length_ang": 1.718, "bond_order": 0.48, "charge": -0.66, "hydrogen_bonds_accepted": 0, "angle_from_the_leaving_atom": 87}, {"atoms": "Si2–O6", "group": "OH", "length_ang": 1.75, "bond_order": 0.58, "charge": -0.98, "hydrogen_bonds_accepted": 0, "angle_from_the_leaving_atom": 88}, {"atoms": "Si2–O14", "group": "OH", "length_ang": 1.768, "bond_order": 0.54, "charge": -0.9, "hydrogen_bonds_accepted": 1, "angle_from_the_leaving_atom": 92}], "other_changing_bonds": [{"atoms": "H5–H30", "length_ang": 1.075, "bond_order": 0.3}, {"atoms": "O12–H28", "length_ang": 1.501, "bond_order": 0.21}, {"atoms": "O13–H28", "length_ang": 1.041, "bond_order": 0.63}, {"atoms": "O13–H30", "length_ang": 1.146, "bond_order": 0.5}]}, {"point": "the products' complex", "molecules": "SiH₂O₂F₃⁻ + C₄H₁₂N⁺ + H₂ + 2 H₂O", "free_energy_at_25_C_kJ_per_mol": {"ωB97M-V": -165.3, "PBE0-D3(BJ)": -149.6, "r²SCAN-D4": -162.5, "LC-ωPBE-D3(BJ)": -160.2, "ωB97M-V in C-PCM": -173.8}, "energy_without_thermal_terms_by_ωB97M-V_kJ_per_mol": -215.5, "centre": "Si2", "centre's_charge": 2.0, "centre's_neighbours": [{"atoms": "Si2–H5", "group": "H₂, which leaves", "length_ang": 4.95, "bond_order": 0, "charge": 0.01}, {"atoms": "Si2–F1", "group": "F", "length_ang": 1.644, "bond_order": 0.59, "charge": -0.61, "hydrogen_bonds_accepted": 0}, {"atoms": "Si2–F3", "group": "F", "length_ang": 1.689, "bond_order": 0.51, "charge": -0.65, "hydrogen_bonds_accepted": 0}, {"atoms": "Si2–F4", "group": "F", "length_ang": 1.716, "bond_order": 0.5, "charge": -0.65, "hydrogen_bonds_accepted": 0}, {"atoms": "Si2–O6", "group": "OH", "length_ang": 1.676, "bond_order": 0.69, "charge": -0.89, "hydrogen_bonds_accepted": 1}, {"atoms": "Si2–O14", "group": "OH", "length_ang": 1.677, "bond_order": 0.68, "charge": -0.88, "hydrogen_bonds_accepted": 1}]}], "barrier": {"at_25_C_kJ_per_mol": {"ωB97M-V": 101.0, "PBE0-D3(BJ)": 93.9, "r²SCAN-D4": 81.1, "LC-ωPBE-D3(BJ)": 98.8, "ωB97M-V in C-PCM": 110.2}, "range_over_the_methods_kJ_per_mol": 29.1, "that_range_as_percent_of_ωB97M-V's_barrier": 29, "by_ωB97M-V_it_runs": "from intermediate 1 to saddle 2", "its_parts_by_ωB97M-V_kJ_per_mol": {"energy_in_a_vacuum": 162.6, "the_continuum": -60.8, "zero_point_energy": -8.7, "thermal_enthalpy": -6.9, "minus_T_times_entropy": 14.7}, "the_same_rise_by_the_structures'_B3LYP-D4_kJ_per_mol": 105.4}, "rates": [{"celsius": 25, "barrier_by_ωB97M-V_kJ_per_mol": 101.0, "log10_of_the_rate_per_second_with_1_mol_per_L_of_etchant_with_its_parts_together": {"ωB97M-V": -4.9, "PBE0-D3(BJ)": -3.7, "r²SCAN-D4": -1.4, "LC-ωPBE-D3(BJ)": -4.5, "ωB97M-V in C-PCM": -6.5}}, {"celsius": 80, "barrier_by_ωB97M-V_kJ_per_mol": 103.1, "log10_of_the_rate_per_second_with_1_mol_per_L_of_etchant_with_its_parts_together": {"ωB97M-V": -2.4, "PBE0-D3(BJ)": -1.3, "r²SCAN-D4": 0.6, "LC-ωPBE-D3(BJ)": -2.1, "ωB97M-V in C-PCM": -3.8}}], "no_reactants'_complex": "By ωB97M-V at 25 °C, the lowest that was found lies above both the separate reactants and a saddle or held point that leads on from it, so it's left out, and the path starts from the separate reactants.", "another_path": {"mechanism": "associative: the centre takes a new group, and the bond breaks afterwards", "points": ["held point 1", "intermediate 1", {"point": "saddle 3", "what": "Between the two ends of its descents, Si2–H5 breaks, H15 moves from O6 to O14 and H32 moves from O14 to H5.", "unstable_mode_per_cm": "760i", "that_mode_mostly_changes": ["O14–H32", "H5–H32", "Si2–H5"], "free_energy_at_25_C_kJ_per_mol": {"ωB97M-V": 27.5, "PBE0-D3(BJ)": 21.2, "r²SCAN-D4": 7.5, "LC-ωPBE-D3(BJ)": 29.5, "ωB97M-V in C-PCM": 19.0}, "energy_without_thermal_terms_by_ωB97M-V_kJ_per_mol": -34.2, "centre": "Si2", "centre's_charge": 1.99, "centre's_neighbours": [{"atoms": "Si2–H5", "group": "H₂, which leaves", "length_ang": 1.964, "bond_order": 0.24, "charge": -0.25}, {"atoms": "Si2–F1", "group": "F", "length_ang": 1.635, "bond_order": 0.59, "charge": -0.61, "hydrogen_bonds_accepted": 0, "angle_from_the_leaving_atom": 173}, {"atoms": "Si2–F3", "group": "F", "length_ang": 1.613, "bond_order": 0.61, "charge": -0.58, "hydrogen_bonds_accepted": 0, "angle_from_the_leaving_atom": 80}, {"atoms": "Si2–F4", "group": "F", "length_ang": 1.612, "bond_order": 0.61, "charge": -0.58, "hydrogen_bonds_accepted": 0, "angle_from_the_leaving_atom": 80}, {"atoms": "Si2–O6", "group": "OH", "length_ang": 1.614, "bond_order": 0.82, "charge": -0.93, "hydrogen_bonds_accepted": 1, "angle_from_the_leaving_atom": 88}], "other_changing_bonds": [{"atoms": "H5–H32", "length_ang": 0.936, "bond_order": 0.55}, {"atoms": "O6–H15", "length_ang": 1.03, "bond_order": 0.64}, {"atoms": "O14–H15", "length_ang": 1.523, "bond_order": 0.2}, {"atoms": "O14–H32", "length_ang": 1.353, "bond_order": 0.31}]}, "the products' complex"], "barrier_at_25_C_kJ_per_mol": {"ωB97M-V": 111.3, "PBE0-D3(BJ)": 97.4, "r²SCAN-D4": 86.5, "LC-ωPBE-D3(BJ)": 110.9, "ωB97M-V in C-PCM": 115.7}}, "net_reaction": {"about": "That bond's reaction with the neutral reagent, between separate molecules in the continuum with no explicit water, each at 1 mol/L but for water, which is pure. Against eight measured equilibria, ωB97M-V's net reactions are 28 kJ/mol (109%) too favourable for the four in which HF replaces a borate's OH, and 6 (47%) off on average for the rest.", "smiles": "F[SiH](F)F + O >> O[Si](F)(F)F + [H][H]", "free_energy_at_25_C_kJ_per_mol": {"ωB97M-V": -84.9, "PBE0-D3(BJ)": -79.1, "r²SCAN-D4": -93.1, "LC-ωPBE-D3(BJ)": -80.9, "CCSD(T)": -85.4, "ωB97M-V in C-PCM": -92.8}, "energy_without_thermal_terms_by_ωB97M-V_kJ_per_mol": -71.4}, "other_saddles_or_held_points": {"about": "These are the structures' own B3LYP-D4 energies, with no thermal terms, above the separate reactants. None is on the paths above.", "list": [{"between": ["intermediate 1", "a side reaction's product"], "is_a_saddle": true, "energy_kJ_per_mol": -63.4, "changing_bonds_ang": ["Si–F 2.06", "F–H 1.25", "O–H 1.12", "O–H 1.04", "O–H 1.49"]}, {"between": ["intermediate 1", "an adduct"], "is_a_saddle": true, "energy_kJ_per_mol": -59.8, "changing_bonds_ang": ["O–H 1.11", "O–H 1.45", "O–H 1.35", "O–H 1.06"]}, {"between": ["the products' complex", "an adduct"], "is_a_saddle": true, "energy_kJ_per_mol": -35.9, "changing_bonds_ang": ["Si–H 1.62", "H–H 1.11", "O–H 1.12"]}, {"between": ["the reactants' complex", "an adduct"], "is_a_saddle": false, "energy_kJ_per_mol": -17.8, "changing_bonds_ang": ["Si–O 3.37"]}, {"between": ["intermediate 1", "an intermediate with the bond broken and a new group on the centre"], "is_a_saddle": true, "energy_kJ_per_mol": -17.2, "changing_bonds_ang": ["Si–H 2.68"]}]}, "starts_in_the_search": 7300, "doubts": ["Some of these results are doubtful; see the notes after them."], "series": ["Si–H, with F or SiH₃ on the centre, in which what changes is the number of SiH₃ groups on the centre", "Si–H, with F or GeH₃ on the centre, in which what changes is the number of GeH₃ groups on the centre", "Si–H, with H or F on the centre, in which what changes is the number of F groups on the centre", "Si–H, with OH or F on the centre, in which what changes is the number of F groups on the centre", "SiF₃–H with each etchant"], "structures_ang": {"the separate cluster": ["F 0.373 0.814 1.287", "Si -0.049 0.029 -0.030", "F 1.242 -0.058 -0.954", "F -0.407 -1.457 0.408", "H -1.159 0.673 -0.711"], "held point 1": ["F 1.068 -4.395 -3.060", "Si 1.415 -3.039 -2.297", "F 1.841 -2.003 -3.428", "F 0.043 -2.530 -1.678", "H 2.456 -3.264 -1.313", "O 2.339 -0.341 -0.506", "C -1.089 2.213 0.287", "N -1.640 0.924 0.821", "C -3.131 1.023 0.929", "C -1.276 -0.196 -0.107", "C -1.057 0.657 2.177", "O 1.248 0.962 -2.490", "O 1.546 -1.989 1.366", "O 2.638 1.742 1.048", "H 3.221 -0.630 -0.780", "H 0.002 2.127 0.229", "H -1.374 3.022 0.971", "H -1.513 2.386 -0.709", "H -3.539 1.226 -0.068", "H -3.516 0.071 1.313", "H -3.378 1.840 1.618", "H -0.186 -0.245 -0.181", "H -1.675 -1.131 0.303", "H -1.716 0.010 -1.090", "H -1.321 1.489 2.840", "H -1.476 -0.283 2.555", "H 0.031 0.574 2.077", "H 1.259 0.360 -3.248", "H 1.679 0.432 -1.736", "H 0.597 -2.111 1.226", "H 1.839 -1.362 0.622", "H 2.142 1.536 1.852", "H 2.523 0.924 0.455"], "intermediate 1": ["F -1.157 -1.142 -3.285", "Si -0.233 -2.266 -2.349", "F -1.601 -2.649 -1.503", "F 0.644 -3.415 -1.420", "H 0.070 -3.028 -3.581", "O 0.728 -1.047 -1.739", "C -2.038 0.438 0.359", "N -1.107 0.344 1.531", "C -0.594 -1.061 1.651", "C 0.047 1.279 1.325", "C -1.839 0.720 2.783", "O 0.568 1.627 -2.319", "O 2.828 -0.717 -0.104", "O 2.886 1.925 -0.861", "H 1.400 1.831 -1.825", "H -2.404 1.469 0.288", "H -2.872 -0.255 0.521", "H -1.486 0.165 -0.546", "H -1.449 -1.731 1.803", "H -0.067 -1.317 0.727", "H 0.088 -1.108 2.508", "H -0.343 2.299 1.238", "H 0.718 1.197 2.188", "H 0.569 0.991 0.408", "H -1.145 0.643 3.628", "H -2.202 1.749 2.678", "H -2.681 0.030 2.915", "H 0.758 1.859 -3.240", "H 0.553 -0.126 -2.047", "H 3.584 -1.219 -0.443", "H 2.068 -0.955 -0.698", "H 2.936 0.995 -0.522", "H 2.775 2.476 -0.072"], "saddle 1": ["F -4.580 1.337 -0.057", "Si -3.017 1.302 -0.585", "F -3.226 0.526 -2.055", "F -3.061 2.768 -1.461", "H -2.243 2.027 0.463", "O -0.339 1.638 -1.837", "C 0.983 -1.063 0.334", "N 1.642 -0.159 1.332", "C 0.602 0.681 2.009", "C 2.364 -0.983 2.355", "C 2.620 0.730 0.624", "O -1.676 -2.237 -1.547", "O -0.007 -0.781 -3.143", "O -2.491 -0.227 0.038", "H -0.878 2.229 -2.382", "H 1.756 -1.669 -0.152", "H 0.270 -1.705 0.864", "H 0.462 -0.445 -0.402", "H 1.100 1.332 2.737", "H -0.108 0.014 2.514", "H 0.085 1.278 1.250", "H 1.634 -1.625 2.862", "H 3.118 -1.592 1.843", "H 2.842 -0.306 3.074", "H 3.372 0.100 0.135", "H 2.076 1.323 -0.120", "H 3.094 1.386 1.365", "H -1.184 -2.858 -0.989", "H -0.603 -1.364 -2.606", "H -0.369 -0.810 -4.041", "H -0.240 0.814 -2.369", "H -1.985 -1.520 -0.929", "H -2.013 -0.140 0.874"], "intermediate 2": ["F -4.274 0.991 -0.430", "Si -2.690 1.509 -0.876", "F -2.970 0.887 -2.431", "F -3.228 3.059 -1.311", "H -2.403 1.849 0.558", "O -1.016 1.749 -1.349", "C 0.801 -1.718 1.611", "N 1.475 -0.390 1.438", "C 0.593 0.692 1.986", "C 2.780 -0.391 2.174", "C 1.722 -0.142 -0.020", "O -0.804 -1.805 -2.179", "O 0.301 0.433 -3.223", "O -2.180 -0.427 -0.356", "H -0.461 1.988 -0.595", "H 1.456 -2.496 1.202", "H 0.632 -1.885 2.682", "H -0.152 -1.697 1.072", "H 1.098 1.655 1.847", "H 0.426 0.497 3.052", "H -0.357 0.678 1.441", "H 2.581 -0.575 3.236", "H 3.412 -1.186 1.760", "H 3.257 0.586 2.038", "H 2.370 -0.939 -0.403", "H 0.760 -0.148 -0.541", "H 2.208 0.834 -0.130", "H -0.102 -2.331 -1.766", "H -0.335 -1.062 -2.644", "H -0.052 0.692 -4.087", "H -0.201 0.984 -2.551", "H -1.666 -0.956 -1.036", "H -2.984 -0.938 -0.170"], "saddle 2": ["F 1.259 -3.583 -1.288", "Si 0.169 -2.273 -1.453", "F 1.502 -1.178 -1.578", "F 0.157 -2.058 0.252", "H -0.752 -0.931 -1.551", "O 0.059 -2.413 -3.193", "C 0.205 2.124 -0.244", "N 1.063 1.867 0.959", "C 0.387 0.870 1.853", "C 2.388 1.321 0.516", "C 1.271 3.149 1.705", "O -3.200 -2.629 0.309", "O -2.376 -0.291 -0.178", "O -1.260 -3.299 -1.278", "H 0.777 -1.938 -3.631", "H 0.061 1.178 -0.777", "H -0.759 2.520 0.095", "H 0.715 2.853 -0.885", "H 0.263 -0.068 1.299", "H -0.587 1.275 2.149", "H 1.020 0.715 2.735", "H 2.995 1.119 1.407", "H 2.878 2.072 -0.116", "H 2.210 0.400 -0.052", "H 1.906 2.947 2.576", "H 0.293 3.528 2.026", "H 1.759 3.868 1.036", "H -2.815 -1.192 0.103", "H -3.008 -2.929 1.211", "H -1.524 -0.611 -0.876", "H -3.022 0.195 -0.719", "H -2.455 -2.994 -0.275", "H -1.577 -3.612 -2.137"], "the products' complex": ["F -2.143 3.956 0.566", "Si -1.840 2.341 0.563", "F -3.168 2.098 1.577", "F -0.496 2.629 -0.464", "H 1.954 0.617 3.234", "O -2.569 1.377 -0.598", "C 0.601 -0.549 -2.416", "N 1.361 -0.835 -1.156", "C 0.409 -1.292 -0.093", "C 2.059 0.411 -0.699", "C 2.374 -1.909 -1.417", "O -1.580 -0.785 2.714", "O -3.239 -1.182 0.451", "O -0.841 1.700 1.748", "H -2.043 1.272 -1.404", "H 0.092 -1.467 -2.732", "H 1.311 -0.220 -3.184", "H -0.130 0.240 -2.209", "H -0.090 -2.204 -0.440", "H -0.326 -0.501 0.080", "H 0.977 -1.490 0.823", "H 2.606 0.183 0.223", "H 1.304 1.183 -0.517", "H 2.752 0.729 -1.486", "H 2.918 -2.107 -0.485", "H 1.848 -2.811 -1.751", "H 3.063 -1.557 -2.194", "H -2.081 -0.667 3.535", "H -2.701 -1.135 1.271", "H 1.901 0.503 2.483", "H -3.071 -0.317 0.023", "H 0.096 1.665 1.505", "H -1.307 0.125 2.448"], "saddle 3": ["F -3.730 1.055 2.559", "Si -2.533 1.580 1.576", "F -2.764 3.157 1.820", "F -1.310 0.990 2.445", "H -1.007 2.309 0.578", "O -3.014 0.880 0.203", "C 0.488 -1.197 0.442", "N 1.856 -0.600 0.302", "C 2.886 -1.608 0.714", "C 2.087 -0.206 -1.126", "C 1.964 0.613 1.177", "O -1.209 -0.910 -2.671", "O -2.874 -1.883 -0.624", "O -1.296 1.514 -1.539", "H -2.436 1.090 -0.622", "H -0.249 -0.454 0.126", "H 0.429 -2.085 -0.197", "H 0.333 -1.468 1.493", "H 2.702 -1.887 1.758", "H 3.879 -1.155 0.608", "H 2.795 -2.484 0.062", "H 3.095 0.217 -1.212", "H 1.333 0.538 -1.407", "H 1.991 -1.100 -1.753", "H 2.969 1.036 1.062", "H 1.792 0.308 2.216", "H 1.203 1.336 0.862", "H -1.185 0.015 -2.293", "H -0.301 -1.237 -2.589", "H -3.032 -1.027 -0.184", "H -2.277 -1.639 -1.368", "H -1.043 2.035 -0.317", "H -1.542 2.266 -2.100"]}, "notes_on_the_results": {"doubts": ["Another path's highest level is nearly as low, and its barrier differs by over 10 kJ/mol. Which of the two is taken is uncertain."]}, "run_times": ["search by a learned potential (OrbMol-v2) plus a model of solvation (33 atoms): 1,237 s on 32 vCPUs (AMD EPYC).", "convergence of saddles, with the descents to their ends, by B3LYP-D4 in C-PCM water, in PySCF, 10 runs (33 atoms): 716 to 1,837 s each on 8 vCPUs (AMD EPYC, Intel Xeon).", "relaxation of the lowest candidates by B3LYP-D4 in C-PCM water, in PySCF, 5 runs (28 to 33 atoms): 419 to 1,086 s each on 8 vCPUs (AMD EPYC, Intel Xeon).", "vibrations by B3LYP-D4 in C-PCM water, in PySCF, 8 runs (33 atoms): 690 to 1,273 s each on 32 vCPUs (AMD EPYC, Intel Xeon).", "def2-TZVPD single points in PySCF, in four functionals in SMD water, and in ωB97M-V also in C-PCM and a vacuum, 9 runs (33 atoms): 736 to 1,624 s each on 8 vCPUs (AMD EPYC, Intel Xeon).", "search by a learned potential (OrbMol-v2) plus a model of solvation, 4 runs (2 to 6 atoms): 10 to 93 s each on 4 vCPUs (AMD EPYC).", "relaxation of the lowest candidates by B3LYP-D4 in C-PCM water, in PySCF, 4 runs (2 to 6 atoms): 12 to 17 s each on 4 vCPUs (AMD EPYC).", "vibrations by B3LYP-D4 in C-PCM water, in PySCF, 4 runs (2 to 6 atoms): 4 to 37 s each on 4 vCPUs (AMD EPYC).", "search by a learned potential (OrbMol-v2) plus a model of solvation (28 atoms): 2,044 s on 16 vCPUs (AMD EPYC).", "vibrations by B3LYP-D4 in C-PCM water, in PySCF (28 atoms): 659 s on 16 vCPUs (AMD EPYC).", "def2-TZVPD single points in PySCF, in four functionals in SMD water, and in ωB97M-V also in C-PCM and a vacuum, 5 runs (2 to 28 atoms): 5 to 758 s each on 4 vCPUs (AMD EPYC)."]}